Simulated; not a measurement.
{"series": "Permittivity and gap: rutile TiO₂ with 2 Al for Ti and 1 O vacancy in 8 formula units, in the lowest arrangement found, as a (101) film strained towards the lattice of RuO₂", "what_changes": "the share of the misfit", "about": "These values are gathered from the members' own records, and the series may have further members that aren't given here. A pair of members is compared in the methods that have both. The methods disagree on it if two put it in opposite orders, each by more than any stated margin, and it's otherwise too close to tell if one is within that margin. Signs are counted likewise. A percentage is null where the mean size is within the margin. Agreement between methods doesn't show that they're right.", "quantities": [{"quantity": "1000 over the static permittivity normal to the film", "methods_and_checks": ["DFT in VASP at 0 K, in small ordered cells, from structures that the learned potential PET-MAD proposed. Each functional has its own relaxations. A ferroelectric cell's permittivity is that of one frozen domain. So a dopant or strain that makes it more polar can lower it here, and yet raise it at room temperature, by bringing the Curie point nearer. No such permittivity has a check against measurements. Of the checks against measurements that bear on such cells, r²SCAN+rVV10 passed 1 and missed 4, as the members' records say. It missed the check of changes with doping and alloying. A doped cell is one arrangement in one shape of cell, either of which can decide the sign of a change. Undoped rutile TiO₂ is much too soft here. Its permittivity in r²SCAN+rVV10 is about 270 along a and 440 along c, against a measured 90 and 167 at room temperature, and 115 and 251 at 4 K (Samara and Peercy). So it probably turns polar too readily with strain or dopants. In PBEsol even the stress-free crystal distorts, by its vibration at (½, ½, ¼), which the real one doesn't."], "members": [{"member": "0%", "note": "As the cell repeats, its added Al atoms form endless sheets of sites under 4.7 Å apart. By formal charges, its ions' shifts give a polarisation in µC/cm² of 12.4 in r²SCAN+rVV10, 13.7 in PBEsol and 11.5 in the LDA.", "r²SCAN+rVV10": 17.0, "PBEsol": 14.9, "LDA": 17.1}, {"member": "50%", "note": "As the cell repeats, its added Al atoms form endless sheets of sites under 4.7 Å apart. By formal charges, its ions' shifts give a polarisation in µC/cm² of 12.1 in r²SCAN+rVV10, 13.2 in PBEsol and 11.1 in the LDA. Since the film keeps the shear of its dopants' order, lengths in its plane differ by up to 1.2% in r²SCAN+rVV10 from those of an unsheared film on that electrode, whose permittivity could differ by tens of percent. Its own record lists a doubt.", "r²SCAN+rVV10": 16.9, "PBEsol": 14.9, "LDA": 17.0}, {"member": "100%", "note": "As the cell repeats, its added Al atoms form endless sheets of sites under 4.7 Å apart. By formal charges, its ions' shifts give a polarisation in µC/cm² of 11.8 in r²SCAN+rVV10, 12.7 in PBEsol and 10.8 in the LDA. Since the film keeps the shear of its dopants' order, lengths in its plane differ by up to 1.2% in r²SCAN+rVV10 from those of an unsheared film on that electrode, whose permittivity could differ by tens of percent. Its own record lists a doubt.", "r²SCAN+rVV10": 16.9, "PBEsol": 14.9, "LDA": 16.9}], "agreement": {"margin": 0.4, "all methods": {"on_each_member's_sign": {"agree": 3, "disagree": 0}, "on_each_pair's_order": {"agree": 0, "disagree": 0, "too_close_to_tell": 3}}, "PBEsol against r²SCAN+rVV10": {"on_each_member's_sign": {"agree": 3, "disagree": 0}, "on_each_pair's_order": {"agree": 0, "disagree": 0, "too_close_to_tell": 3}, "mean_difference": -2.03, "mean_absolute_difference_as_percent_of_the_mean_size": 12.0, "mean_absolute_difference_in_changes_between_members_as_percent_of_their_mean_size": null}, "LDA against r²SCAN+rVV10": {"on_each_member's_sign": {"agree": 3, "disagree": 0}, "on_each_pair's_order": {"agree": 0, "disagree": 0, "too_close_to_tell": 3}, "mean_difference": 0.0667, "mean_absolute_difference_as_percent_of_the_mean_size": 0.4, "mean_absolute_difference_in_changes_between_members_as_percent_of_their_mean_size": null}}}, {"quantity": "1000 over the mean static permittivity", "methods_and_checks": ["DFT in VASP at 0 K, in small ordered cells, from structures that the learned potential PET-MAD proposed. Each functional has its own relaxations. A ferroelectric cell's permittivity is that of one frozen domain. So a dopant or strain that makes it more polar can lower it here, and yet raise it at room temperature, by bringing the Curie point nearer. No such permittivity has a check against measurements. Of the checks against measurements that bear on such cells, r²SCAN+rVV10 passed 1 and missed 4, as the members' records say. It missed the check of changes with doping and alloying. A doped cell is one arrangement in one shape of cell, either of which can decide the sign of a change. Undoped rutile TiO₂ is much too soft here. Its permittivity in r²SCAN+rVV10 is about 270 along a and 440 along c, against a measured 90 and 167 at room temperature, and 115 and 251 at 4 K (Samara and Peercy). So it probably turns polar too readily with strain or dopants. In PBEsol even the stress-free crystal distorts, by its vibration at (½, ½, ¼), which the real one doesn't."], "members": [{"member": "0%", "note": "As the cell repeats, its added Al atoms form endless sheets of sites under 4.7 Å apart. By formal charges, its ions' shifts give a polarisation in µC/cm² of 12.4 in r²SCAN+rVV10, 13.7 in PBEsol and 11.5 in the LDA.", "r²SCAN+rVV10": 23.8, "PBEsol": 22.1, "LDA": 23.1}, {"member": "50%", "note": "As the cell repeats, its added Al atoms form endless sheets of sites under 4.7 Å apart. By formal charges, its ions' shifts give a polarisation in µC/cm² of 12.1 in r²SCAN+rVV10, 13.2 in PBEsol and 11.1 in the LDA. Since the film keeps the shear of its dopants' order, lengths in its plane differ by up to 1.2% in r²SCAN+rVV10 from those of an unsheared film on that electrode, whose permittivity could differ by tens of percent. Its own record lists a doubt.", "r²SCAN+rVV10": 23.6, "PBEsol": 22.0, "LDA": 23.0}, {"member": "100%", "note": "As the cell repeats, its added Al atoms form endless sheets of sites under 4.7 Å apart. By formal charges, its ions' shifts give a polarisation in µC/cm² of 11.8 in r²SCAN+rVV10, 12.7 in PBEsol and 10.8 in the LDA. Since the film keeps the shear of its dopants' order, lengths in its plane differ by up to 1.2% in r²SCAN+rVV10 from those of an unsheared film on that electrode, whose permittivity could differ by tens of percent. Its own record lists a doubt.", "r²SCAN+rVV10": 23.5, "PBEsol": 22.0, "LDA": 22.8}], "agreement": {"margin": 0.4, "all methods": {"on_each_member's_sign": {"agree": 3, "disagree": 0}, "on_each_pair's_order": {"agree": 0, "disagree": 0, "too_close_to_tell": 3}}, "PBEsol against r²SCAN+rVV10": {"on_each_member's_sign": {"agree": 3, "disagree": 0}, "on_each_pair's_order": {"agree": 0, "disagree": 0, "too_close_to_tell": 3}, "mean_difference": -1.6, "mean_absolute_difference_as_percent_of_the_mean_size": 6.8, "mean_absolute_difference_in_changes_between_members_as_percent_of_their_mean_size": null}, "LDA against r²SCAN+rVV10": {"on_each_member's_sign": {"agree": 3, "disagree": 0}, "on_each_pair's_order": {"agree": 0, "disagree": 0, "too_close_to_tell": 3}, "mean_difference": -0.667, "mean_absolute_difference_as_percent_of_the_mean_size": 2.8, "mean_absolute_difference_in_changes_between_members_as_percent_of_their_mean_size": null}}}, {"quantity": "the permittivity between fields of ±1 MV/cm normal to the film", "methods_and_checks": ["DFT in VASP at 0 K, in small ordered cells, from structures that the learned potential PET-MAD proposed. Each functional has its own relaxations. Of the checks against measurements that bear on such cells, r²SCAN+rVV10 passed none and missed 1, as the members' records say. A doped cell is one arrangement in one shape of cell, either of which can decide the sign of a change."], "members": [{"member": "0%", "note": "As the cell repeats, its added Al atoms form endless sheets of sites under 4.7 Å apart.", "r²SCAN+rVV10": 58.1, "PBEsol": 65.8, "LDA": 58.0}, {"member": "50%", "note": "As the cell repeats, its added Al atoms form endless sheets of sites under 4.7 Å apart. Since the film keeps the shear of its dopants' order, lengths in its plane differ by up to 1.2% in r²SCAN+rVV10 from those of an unsheared film on that electrode, whose permittivity could differ by tens of percent. Its own record lists a doubt.", "r²SCAN+rVV10": 58.4, "PBEsol": 65.9, "LDA": 58.2}, {"member": "100%", "note": "As the cell repeats, its added Al atoms form endless sheets of sites under 4.7 Å apart. Since the film keeps the shear of its dopants' order, lengths in its plane differ by up to 1.2% in r²SCAN+rVV10 from those of an unsheared film on that electrode, whose permittivity could differ by tens of percent. Its own record lists a doubt.", "r²SCAN+rVV10": 58.7, "PBEsol": 66.0, "LDA": 58.6}], "agreement": {"margin": 1.8, "all methods": {"on_each_member's_sign": {"agree": 3, "disagree": 0}, "on_each_pair's_order": {"agree": 0, "disagree": 0, "too_close_to_tell": 3}}, "PBEsol against r²SCAN+rVV10": {"on_each_member's_sign": {"agree": 3, "disagree": 0}, "on_each_pair's_order": {"agree": 0, "disagree": 0, "too_close_to_tell": 3}, "mean_difference": 7.5, "mean_absolute_difference_as_percent_of_the_mean_size": 12.8, "mean_absolute_difference_in_changes_between_members_as_percent_of_their_mean_size": null}, "LDA against r²SCAN+rVV10": {"on_each_member's_sign": {"agree": 3, "disagree": 0}, "on_each_pair's_order": {"agree": 0, "disagree": 0, "too_close_to_tell": 3}, "mean_difference": -0.133, "mean_absolute_difference_as_percent_of_the_mean_size": 0.2, "mean_absolute_difference_in_changes_between_members_as_percent_of_their_mean_size": null}}}, {"quantity": "the gap, in eV", "methods_and_checks": ["DFT in VASP at 0 K, in small ordered cells, from structures that the learned potential PET-MAD proposed. Each functional has its own relaxations, but for the hybrids and any G₀W₀, which are on the r²SCAN+rVV10 structures. Of the checks against measurements that bear on such cells, HSE06 passed 1 and missed none, as the members' records say. A doped cell is one arrangement in one shape of cell, either of which can decide the sign of a change."], "members": [{"member": "0%", "note": "As the cell repeats, its added Al atoms form endless sheets of sites under 4.7 Å apart.", "r²SCAN+rVV10": 2.57, "PBEsol": 2.17, "LDA": 2.14, "HSE06": 3.8, "dielectric-dependent hybrid": 3.78}, {"member": "50%", "note": "As the cell repeats, its added Al atoms form endless sheets of sites under 4.7 Å apart. Since the film keeps the shear of its dopants' order, lengths in its plane differ by up to 1.2% in r²SCAN+rVV10 from those of an unsheared film on that electrode, whose permittivity could differ by tens of percent. Its own record lists a doubt.", "r²SCAN+rVV10": 2.57, "PBEsol": 2.18, "LDA": 2.14, "HSE06": 3.81, "dielectric-dependent hybrid": 3.78}, {"member": "100%", "note": "As the cell repeats, its added Al atoms form endless sheets of sites under 4.7 Å apart. Since the film keeps the shear of its dopants' order, lengths in its plane differ by up to 1.2% in r²SCAN+rVV10 from those of an unsheared film on that electrode, whose permittivity could differ by tens of percent. Its own record lists a doubt.", "r²SCAN+rVV10": 2.58, "PBEsol": 2.19, "LDA": 2.16, "HSE06": 3.82, "dielectric-dependent hybrid": 3.79}], "agreement": {"margin": 0.02, "all methods": {"on_each_member's_sign": {"agree": 3, "disagree": 0}, "on_each_pair's_order": {"agree": 0, "disagree": 0, "too_close_to_tell": 3}}, "PBEsol against r²SCAN+rVV10": {"on_each_member's_sign": {"agree": 3, "disagree": 0}, "on_each_pair's_order": {"agree": 0, "disagree": 0, "too_close_to_tell": 3}, "mean_difference": -0.393, "mean_absolute_difference_as_percent_of_the_mean_size": 15.3, "mean_absolute_difference_in_changes_between_members_as_percent_of_their_mean_size": null}, "LDA against r²SCAN+rVV10": {"on_each_member's_sign": {"agree": 3, "disagree": 0}, "on_each_pair's_order": {"agree": 0, "disagree": 0, "too_close_to_tell": 3}, "mean_difference": -0.427, "mean_absolute_difference_as_percent_of_the_mean_size": 16.6, "mean_absolute_difference_in_changes_between_members_as_percent_of_their_mean_size": null}, "HSE06 against r²SCAN+rVV10": {"on_each_member's_sign": {"agree": 3, "disagree": 0}, "on_each_pair's_order": {"agree": 0, "disagree": 0, "too_close_to_tell": 3}, "mean_difference": 1.24, "mean_absolute_difference_as_percent_of_the_mean_size": 48.1, "mean_absolute_difference_in_changes_between_members_as_percent_of_their_mean_size": null}, "dielectric-dependent hybrid against r²SCAN+rVV10": {"on_each_member's_sign": {"agree": 3, "disagree": 0}, "on_each_pair's_order": {"agree": 0, "disagree": 0, "too_close_to_tell": 3}, "mean_difference": 1.21, "mean_absolute_difference_as_percent_of_the_mean_size": 47.0, "mean_absolute_difference_in_changes_between_members_as_percent_of_their_mean_size": null}}}]}